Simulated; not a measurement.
{"formula": "CsLuP2Se7", "space_group": "C2", "property": "band gap", "method": {"name": "HSE06, without phonons or spin–orbit coupling, but for the values that name the coupling", "program": "dft", "known_error": "In our tests on 150 semiconductors to which it gave 1 to 4 eV, HSE06 missed the measured gap by 0.3 eV on average, and was up to about 1 eV too narrow in ionic ones."}, "structure": {"cell": {"a": 9.312, "b": 10.425, "c": 6.866, "beta": 99.34}, "sites": [["Cs", "2a", 0, 0, 0], ["Lu", "2b", 0, 0.6098, 0.5], ["P", "4c", 0.1936, 0.2554, 0.5938], ["Se", "2b", 0, 0.1181, 0.5], ["Se", "4c", 0.1253, 0.4173, 0.7579], ["Se", "4c", 0.1626, 0.6366, 0.1956], ["Se", "4c", 0.2088, 0.789, 0.6693]], "relaxed_in": "r²SCAN+rVV10", "starting_structure": "a calculated one from the Open Quantum Materials Database"}, "values": {"band_gap_eV": 2.2, "gap_type": "direct", "valence_top_at": "Γ", "conduction_bottom_at": "Γ", "least_direct_gap_eV": 2.2, "band_gap_with_spin_orbit_eV": 2.19}, "ground_state": {"method": "r²SCAN+rVV10", "program": "dft", "energy_above_hull_meV_per_atom": 0, "band_gap_eV": 1.61, "magnetic_order": "none"}, "notes_on_the_results": {"notes": ["The gap with spin–orbit coupling is HSE06's, less the 0.01 eV that the coupling takes from the gap in r²SCAN on this structure."]}, "run_times": {"this_property": ["HSE06 single point with band energies (11 atoms, 36 k-points, bands at 5 k-points): 68 s on 16 vCPUs (Intel Xeon).", "r²SCAN single point, 2 runs (11 atoms): 24 s (36 k-points) and 43 s (120 k-points) on 4 vCPUs (Intel Xeon).", "r²SCAN single point with band energies (11 atoms, 36 k-points, bands at 72 k-points): 30 s on 16 vCPUs (Intel Xeon).", "r²SCAN single point with band energies (11 atoms, 36 k-points, bands at 5 k-points): 24 s on 4 vCPUs (Intel Xeon).", "r²SCAN+SOC single point with band energies (11 atoms, 36 k-points, with a search for the band edges over many further k-points): 53 s on 16 vCPUs (AMD EPYC).", "Together these used 46 vCPU-minutes.", "Of these, the runs added for a study of the band edges with spin–orbit coupling (methods run: r²SCAN, r²SCAN+SOC) used 28 vCPU-minutes.", "A calculation may also rest on runs that weren't added for it."]}}